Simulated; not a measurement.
{"formula": "C20H22Br2I2N8O4S2", "space_group": "P-1", "property": "electric field gradients and quadrupole couplings", "method": {"name": "r²SCAN+rVV10", "program": "dft", "known_error": "In our tests on 74 crystals, 83 quadrupole couplings of various elements lay typically 10% from the measured ones, and within 25% four times in five, though small ones can be far off."}, "notes": ["The gradients are for atoms at rest. Vzz is the tensor's principal value of largest size. A coupling is the size of eQVzz/h, for the isotope's tabulated quadrupole moment Q (Stone, IAEA, INDC(NDS)-0833, 2021). A site's number counts its element's sites in the structure's order.", "Spin–orbit coupling is left out, which can move the gradients at and beside I. In our tests it moved some heavy elements' by next to nothing, and Bi's in Bi₂Se₃ by over half.", "Our tests had no ²H, and no ¹⁴N in a molecule. Where water or a CH₃, NH₃ or NH₄ group turns, a measured coupling is an average, and can be far smaller.", "The remaining notes are on the crystal's structure and ground state.", "In a crystal of molecules, the gap in r²SCAN+rVV10 was typically 35 to 45% narrower than by G₀W₀ in our tests.", "With spin–orbit coupling a gap in r²SCAN+rVV10 is usually too narrow, so it needn't be nearer the real one than the gap without."], "caution": "Some of these results are doubtful; see the notes after them.", "values": {"sites": {"C1": {"Vzz_1e21_V_per_m2": 4.46, "asymmetry": 0.46}, "C2": {"Vzz_1e21_V_per_m2": 2.3, "asymmetry": 0.24}, "C3": {"Vzz_1e21_V_per_m2": -4.2, "asymmetry": 0.97}, "C4": {"Vzz_1e21_V_per_m2": 2.8, "asymmetry": 0.17}, "C5": {"Vzz_1e21_V_per_m2": 2.12, "asymmetry": 0.87}, "C6": {"Vzz_1e21_V_per_m2": 3.17, "asymmetry": 0.17}, "C7": {"Vzz_1e21_V_per_m2": 3.22, "asymmetry": 0.24}, "C8": {"Vzz_1e21_V_per_m2": 2.8, "asymmetry": 0.17}, "C9": {"Vzz_1e21_V_per_m2": -3.26, "asymmetry": 0.39}, "C10": {"Vzz_1e21_V_per_m2": -2.22, "asymmetry": 0.28}, "H1": {"Vzz_1e21_V_per_m2": 2.78, "asymmetry": 0.07, "isotope": "2H", "quadrupole_coupling_size_MHz": 0.192, "highest_NQR_line_MHz": 0.147}, "H2": {"Vzz_1e21_V_per_m2": 2.79, "asymmetry": 0.07, "isotope": "2H", "quadrupole_coupling_size_MHz": 0.193, "highest_NQR_line_MHz": 0.148}, "H3": {"Vzz_1e21_V_per_m2": 2.72, "asymmetry": 0.06, "isotope": "2H", "quadrupole_coupling_size_MHz": 0.188, "highest_NQR_line_MHz": 0.143}, "H4": {"Vzz_1e21_V_per_m2": 2.87, "asymmetry": 0.04, "isotope": "2H", "quadrupole_coupling_size_MHz": 0.198, "highest_NQR_line_MHz": 0.151}, "H5": {"Vzz_1e21_V_per_m2": 2.66, "asymmetry": 0.05, "isotope": "2H", "quadrupole_coupling_size_MHz": 0.184, "highest_NQR_line_MHz": 0.14}, "H6": {"Vzz_1e21_V_per_m2": 2.68, "asymmetry": 0.05, "isotope": "2H", "quadrupole_coupling_size_MHz": 0.185, "highest_NQR_line_MHz": 0.141}, "H7": {"Vzz_1e21_V_per_m2": 2.73, "asymmetry": 0.06, "isotope": "2H", "quadrupole_coupling_size_MHz": 0.189, "highest_NQR_line_MHz": 0.144}, "H8": {"Vzz_1e21_V_per_m2": 2.76, "asymmetry": 0.08, "isotope": "2H", "quadrupole_coupling_size_MHz": 0.191, "highest_NQR_line_MHz": 0.147}, "H9": {"Vzz_1e21_V_per_m2": 2.68, "asymmetry": 0.01, "isotope": "2H", "quadrupole_coupling_size_MHz": 0.185, "highest_NQR_line_MHz": 0.139}, "H10": {"Vzz_1e21_V_per_m2": 2.47, "asymmetry": 0.17, "isotope": "2H", "quadrupole_coupling_size_MHz": 0.17, "highest_NQR_line_MHz": 0.135}, "H11": {"Vzz_1e21_V_per_m2": 2.52, "asymmetry": 0.03, "isotope": "2H", "quadrupole_coupling_size_MHz": 0.174, "highest_NQR_line_MHz": 0.132}, "O1": {"Vzz_1e21_V_per_m2": 11.8, "asymmetry": 0.07, "isotope": "17O", "quadrupole_coupling_size_MHz": 7.28, "highest_NQR_line_MHz": 2.18}, "O2": {"Vzz_1e21_V_per_m2": 12.5, "asymmetry": 0.15, "isotope": "17O", "quadrupole_coupling_size_MHz": 7.73, "highest_NQR_line_MHz": 2.31}, "N1": {"Vzz_1e21_V_per_m2": -8.86, "asymmetry": 0.05, "isotope": "14N", "quadrupole_coupling_size_MHz": 4.38, "highest_NQR_line_MHz": 3.34}, "N2": {"Vzz_1e21_V_per_m2": 2.96, "asymmetry": 0.99, "isotope": "14N", "quadrupole_coupling_size_MHz": 1.46, "highest_NQR_line_MHz": 1.46}, "N3": {"Vzz_1e21_V_per_m2": 2.41, "asymmetry": 0.04, "isotope": "14N", "quadrupole_coupling_size_MHz": 1.19, "highest_NQR_line_MHz": 0.904}, "N4": {"Vzz_1e21_V_per_m2": 7.41, "asymmetry": 0.08, "isotope": "14N", "quadrupole_coupling_size_MHz": 3.66, "highest_NQR_line_MHz": 2.82}, "S": {"Vzz_1e21_V_per_m2": 2.14, "asymmetry": 0.58, "isotope": "33S", "quadrupole_coupling_size_MHz": 3.59, "highest_NQR_line_MHz": 1.89}, "I": {"Vzz_1e21_V_per_m2": 126, "asymmetry": 0.01, "isotope": "127I", "quadrupole_coupling_size_MHz": 2099, "highest_NQR_line_MHz": 630}, "Br": {"Vzz_1e21_V_per_m2": -8.32, "asymmetry": 0.96, "Vzz_axis": "at 64° to the line to its nearest atom, an H", "isotope": "79Br", "quadrupole_coupling_size_MHz": 62.1, "highest_NQR_line_MHz": 35.5}}}, "structure": {"cell": {"a": 5.666, "b": 11.58, "c": 12.349, "alpha": 117.3, "beta": 92.01, "gamma": 104.48}, "sites": [["C", "2i", 0.0088, 0.2851, 0.019], ["C", "2i", 0.0133, 0.7466, 0.105], ["C", "2i", 0.173, 0.6965, 0.1443], ["C", "2i", 0.2299, 0.263, 0.3392], ["C", "2i", 0.2649, 0.5913, 0.9415], ["C", "2i", 0.2705, 0.593, 0.6163], ["C", "2i", 0.3023, 0.3575, 0.2979], ["C", "2i", 0.3433, 0.684, 0.5716], ["C", "2i", 0.4079, 0.2446, 0.4043], ["C", "2i", 0.448, 0.5724, 0.6804], ["H", "2i", 0.0881, 0.1917, 0.8322], ["H", "2i", 0.0369, 0.2054, 0.3219], ["H", "2i", 0.1295, 0.2458, 0.0543], ["H", "2i", 0.0783, 0.5359, 0.6006], ["H", "2i", 0.1471, 0.0978, 0.4265], ["H", "2i", 0.1646, 0.3789, 0.2525], ["H", "2i", 0.2071, 0.711, 0.237], ["H", "2i", 0.21, 0.6983, 0.5173], ["H", "2i", 0.3789, 0.2024, 0.548], ["H", "2i", 0.411, 0.5785, 0.0901], ["H", "2i", 0.4355, 0.0795, 0.4214], ["O", "2i", 0.1, 0.3692, 0.6664], ["O", "2i", 0.4679, 0.632, 0.309], ["N", "2i", 0.11, 0.6388, 0.9002], ["N", "2i", 0.2949, 0.6208, 0.063], ["N", "2i", 0.335, 0.1496, 0.4522], ["N", "2i", 0.3997, 0.5145, 0.8732], ["S", "2i", 0.3548, 0.4452, 0.7251], ["I", "2i", 0.4128, 0.0036, 0.8955], ["Br", "2i", 0.2705, 0.0226, 0.6487]], "relaxed_in": "r²SCAN+rVV10", "starting_structure": "a measured one from the Crystallography Open Database"}, "ground_state": {"method": "r²SCAN+rVV10", "program": "dft", "energy_above_hull_meV_per_atom": 239, "magnetic_order": "none"}, "notes_on_the_results": {"notes": ["By Löwdin's projections, Br's p orbital along the axis of Vzz holds 1.92 electrons, and the two across it 1.85 each on average. These counts move charge from anions to cations, so they compare only between sites with like neighbours, and to about 0.03 electron. In our tests an imbalance of under 0.2 electron followed the gradient poorly.", "Where the asymmetry is near 1, Vzz's sign and axis say little."]}, "run_times": {"this_property": ["r²SCAN+rVV10 single point with electric field gradients (60 atoms, 60 k-points): 21 s on 16 vCPUs (AMD EPYC).", "r²SCAN+rVV10 single point (60 atoms, 60 k-points): 79 s on 16 vCPUs (Intel Xeon).", "Together these used 27 vCPU-minutes."]}}